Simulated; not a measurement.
{"formula": "TbHoO2Br2", "space_group": "P4mm", "property": "relaxed structure and formation energy", "method": {"name": "r²SCAN+rVV10", "program": "our DFT code", "known_error": "On layered crystals in our tests, it missed measured formation enthalpies by 0.08 eV per atom and volumes by 1.9% on average. Its competing phases and elements may have used any of our builds. Put on one zero, their energies agreed within 0.13 meV per atom in nine of ten, but about one magnetic run in fifty ended in another state."}, "notes": ["The hull is built from a list of measured and predicted phases of these elements, in the same method. Most of those were relaxed by a learned potential and then loosely by DFT, which in a few left the potential's cell as it was.", "A label such as Br1 counts that element's sites, in the structure's order.", "Our list of phases has no other structure of this formula, so none was compared.", "Tb and Ho are calculated as trivalent, with their 4f electrons held in the core, so those moments and levels are left out. Their PAW files are pslibrary's, regenerated with an added f projector that was set by agreement with VASP.", "Holding 4f in the core leaves false steps in formation energy from one lanthanide to the next. In our tests against measurement, and relative to La₂O₃, the sesquioxides in plain r²SCAN are bound too weakly by 0.4 eV for each Pr, 0.25 for Nd and 0.1 for Sm, and too strongly by up to 0.1 for Tb to Er and 0.2 for Tm. Gd's and Lu's, with 4f in the valence, are 0.15 and 0.2 too weak on that scale. The steps are smaller in alloys. The energy above the hull mostly cancels these steps. A frozen 4f shell overstates the lanthanides' contraction. In our r²SCAN tests against measured cells, insulators' volumes were typically 2% too large with Pr or Nd and 1 to 2% too small with Dy to Tm, against 0.5% too large with Y, La or Lu. Tb's filled 4f level can really lie above the anions' bands, and narrow the gap greatly. Tb₂O₃'s measured optical gap is 3.8 eV (quoted by Gillen et al., arXiv:1208.0503), while in our test HSE06 gave 5.1 with Tb's 4f shell frozen.", "The gap in r²SCAN+rVV10 is usually too narrow, unless a real 4f level lies inside it."], "values": {"formation_energy_eV_per_atom": -3.307, "energy_above_hull_meV_per_atom": 1, "band_gap_eV": 4.84, "gap_is_direct": true, "least_direct_gap_eV": 4.84, "density_g_per_cm3": 7.16, "volume_Å3_per_atom": 19.94, "magnetic_order_without_4f_moments": "none", "dimensions_of_bonding": 2, "is_polar": true, "nearest_neighbours_Å": {"Ho–O": 2.21, "Tb–O": 2.23, "Tb–Br": 3.14, "Ho–Br": 3.15}, "neighbours": {"Tb": "4 O at 2.23 Å and 4 Br at 3.14 Å [1 more Br at 3.89 Å]", "Ho": "4 O at 2.21 Å and 4 Br at 3.15 Å [1 more Br at 3.88 Å]", "O": "2 Ho at 2.21 Å and 2 Tb at 2.23 Å", "Br1": "4 Ho at 3.15 Å", "Br2": "4 Tb at 3.14 Å"}, "shortest_distances_of_other_pairs_Å": {"Tb–Ho": 3.52, "Tb–Tb": 3.82, "Ho–Ho": 3.82}, "lowest_mixture_of_other_formulas": [{"formula": "HoOBr", "space_group": "P4/nmm", "share_of_atoms": 0.5, "formation_energy_eV_per_atom": -3.316, "structure_is_from": "the Materials Project"}, {"formula": "TbOBr", "space_group": "P4/nmm", "share_of_atoms": 0.5, "formation_energy_eV_per_atom": -3.299, "structure_is_by_analogy": true}], "energy_above_that_mixture_meV_per_atom": 1}, "structure": {"cell": {"a": 3.818, "c": 8.205}, "sites": [["Tb", "1a", 0, 0, 0], ["Ho", "1b", 0.5, 0.5, 0.2759], ["O", "2c", 0.5, 0, 0.1408], ["Br", "1a", 0, 0, 0.4738], ["Br", "1b", 0.5, 0.5, 0.8036]], "relaxed_in": "r²SCAN+rVV10", "before_relaxation": {"source": "a calculated one from the Open Quantum Materials Database", "space_group": "P4mm", "cell": {"a": 3.829, "c": 8.451}, "sites": [["Tb", "1a", 0, 0, 0], ["Ho", "1b", 0.5, 0.5, 0.2705], ["O", "2c", 0.5, 0, 0.1377], ["Br", "1a", 0, 0, 0.466], ["Br", "1b", 0.5, 0.5, 0.8052]]}}, "notes_on_the_results": {"notes": ["DFT reaches this structure both by itself and after a learned potential has taken the relaxation's first steps. No distortion of lower symmetry was looked for, except any that an order of spins or orbitals brings, so the crystal may be unstable against one.", "Through its 4 O and 4 Br, Tb shares faces with 4 Tb, edges with 4 Ho, and corners with 4 Tb. Through its 4 O and 4 Br, Ho shares faces with 4 Ho, edges with 4 Tb, and corners with 4 Ho.", "The strongest bonds, judged by their lengths, form layers, and the shortest contact between those is Br–Br at 3.82 Å.", "The formation energy is relative to hcp Tb (taken without spin, though weak 5d moments would lower that metal by about 20 meV per atom in r²SCAN with 4f frozen), hcp Ho (taken without spin, though weak 5d moments would lower that metal by about 20 meV per atom in r²SCAN with 4f frozen), O₂ molecules and solid Br₂.", "No moments survive from a start with parallel spins.", "The band gap is direct, at Γ."]}, "run_times": {"relaxation_and_ground_state": ["The learned potential PET-OMat, first guess at the structure, which DFT may not use (6 atoms): 9 s on 4 vCPUs (Intel Xeon).", "Our DFT code, r²SCAN+rVV10 single point, 2 runs (6 atoms, 72 k-points, spin-polarised): 9 s each on 4 vCPUs (Intel Xeon).", "Our DFT code, r²SCAN+rVV10 relaxation, 4 runs (6 atoms): from 8 s (72 k-points, 2 steps) to 23 s (72 k-points, 8 steps) on 4 vCPUs (Intel Xeon), summing to 53 s.", "Our DFT code, r²SCAN+rVV10 single point with band energies, 2 runs (6 atoms, 72 k-points): 6 s (bands at 3 k-points) and 9 s (bands at 69 k-points) on 4 vCPUs (Intel Xeon).", "Together these used 6.3 vCPU-minutes."]}}